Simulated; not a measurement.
{"formula": "Mn3Pd5Sn2", "space_group": "R-3m", "property": "magnetocrystalline anisotropy and orbital moments", "method": {"name": "r²SCAN with spin–orbit coupling, in the projected form, by second variation, summed by tetrahedra", "program": "dft", "known_error": "On 20 ferromagnetic metals in our tests, given their measured structures and orders, it had the measured easy direction for 16 and the anisotropy constant within a factor of two for 10, but another order can reverse its sign. r²SCAN has no unique form for spins that can tilt. On 60 random magnets with small cells, in the DFT code but with smearing, older PAW data and coarser k-meshes, the spin–orbit part in its multicollinear form, which we trust less, differed from the projected form's by a median of 21%, and had the other sign for 6. In the projected form, second variation came within 10% of self-consistent runs for 56 of the 58 of those that had both."}, "notes": ["The anisotropy is for 0 K, and includes the dipolar energy. We haven't tested the orbital moments against measurements.", "The remaining notes are on the crystal's structure and ground state.", "r²SCAN can give a metal moments that are too large, or that the real one lacks, and can choose the wrong order."], "structure": {"cell": {"a": 4.493, "c": 55.123}, "sites": [["Mn", "3a", 0, 0, 0], ["Mn", "3b", 0, 0, 0.5], ["Mn", "6c", 0, 0, 0.0994], ["Mn", "6c", 0, 0, 0.3016], ["Pd", "6c", 0, 0, 0.049], ["Pd", "6c", 0, 0, 0.15], ["Pd", "6c", 0, 0, 0.2508], ["Pd", "6c", 0, 0, 0.3497], ["Pd", "6c", 0, 0, 0.4497], ["Sn", "6c", 0, 0, 0.2004], ["Sn", "6c", 0, 0, 0.3994]], "relaxed_in": "r²SCAN", "starting_structure": "a calculated one from the Materials Project"}, "values": {"anisotropy_constant_MJ_per_m3": -0.063, "anisotropy_energy_meV_per_magnetic_atom": -0.021, "easy_plane_at_right_angles_to": "c", "direction_is_clear_of_the_k_point_error": true, "field_that_turns_it_out_of_the_plane_T": 0.25, "spin_magnetisation_T": 0.63, "orbital_moments_μB": {"spins along c": {"Mn1": 0.012, "Mn2": 0.014, "Mn3": 0.013, "Mn4": 0.013, "Pd1": 0.003, "Pd2": 0.007, "Pd3": 0.007, "Pd4": 0.004, "Pd5": 0.007}, "spins along a": {"Mn1": 0.013, "Mn2": 0.013, "Mn3": 0.013, "Mn4": 0.014, "Pd1": 0.005, "Pd2": 0.008, "Pd3": 0.005, "Pd4": 0.003, "Pd5": 0.006}}}, "ground_state": {"method": "r²SCAN", "program": "dft", "energy_above_hull_meV_per_atom": 17, "magnetic_order": "ferrimagnetic"}, "notes_on_the_results": {"notes": ["In the calculated order, spins are opposed in all of the Mn1–Mn4 pairs at 3.13 Å and in none of the Mn4–Mn4 pairs at 4.35 Å. An element's sites are numbered as they come in the structure. The real crystal's pattern can be another.", "Spin–orbit coupling is added to the collinear state by second variation. In r²SCAN the spin moments within atomic spheres are Mn1 −4.25, Mn2 4.19, Mn3 4.19, Mn4 4.17, Pd1 0.06, Pd2 0.09, Pd3 0.07, Pd4 0.04, Pd5 0.08, Sn1 −0.04, Sn2 −0.04 μB.", "The spins lie in the plane at right angles to c. Along c they cost 0.0210 meV per magnetic atom more, so K = −0.063 MJ/m³, to within about 0.002 from the k-points and how they are summed.", "In meV per magnetic atom, the energy along a less that along c is made of −0.0123 from spin–orbit coupling in second variation with smearing, −0.0005 from removing the smearing and −0.0082 from the dipolar fields between the atoms (without a sample's shape). Half the change in each element's spin–orbit energy is Mn +0.0008, Pd −0.0057, Sn −0.0069. That splits what two elements cause together equally between them, and would add up to the first part if second order were exact.", "Orbital moments are means over a site's atoms, projected on orthogonalised (Löwdin) atomic orbitals, in second variation, and positive where parallel to the atom's spin.", "As a magnet it has no easy axis, and so no magnetic hardness.", "The dipolar part is summed over the spin density of the run without spin–orbit coupling. It leaves out each atom's field on itself, taking an atom to be all the points that lie nearest to it.", "In its projected form, r²SCAN sees the spin density only along the direction that is being tested, so a tilt of the spins away from that direction has no exchange field.", "The finest k-mesh has 1,352 points. The directions' energies are summed on it by tetrahedra, which have no smearing but converge more slowly with the k-mesh. The density, the spin and orbital moments and the elements' shares have a Gaussian smearing of 0.1 eV. The PAW data and the cutoff, of 528 eV, are the defaults of the DFT code."]}, "run_times": {"this_property": ["r²SCAN single point (20 atoms, 169 k-points, spin-polarised): 41 s on 8 vCPUs (Intel Xeon).", "NumPy and SciPy, dipolar sum over the spin density: 12 s on 8 vCPUs (Intel Xeon).", "r²SCAN single point with force-theorem magnetic anisotropy, continued from the converged state, 2 runs (20 atoms, 169 k-points, spin-polarised): 1.7 min and 6.4 min (1,352-point k-mesh for the non-self-consistent bands) on 8 vCPUs (Intel Xeon).", "Together these used 71 vCPU-minutes."]}}